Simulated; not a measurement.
{"formula": "Th3Si2", "space_group": "P4/mbm", "property": "the formation energy and the cohesive energy", "method": {"name": "the RPA on formation and cohesion, starting from the crystal as relaxed in r²SCAN", "program": "VASP 6.6.1", "as_run": ["VASP calculated the energy by the RPA, with exact exchange, on r²SCAN's orbitals, for the structure that r²SCAN relaxed, and moved no atom."], "by_quantity": ["formation energy: RPA"], "in_general": "Exact exchange plus correlation in the random-phase approximation (RPA), on r²SCAN's orbitals, for the relaxed crystal, its elements and most free atoms, without vibrations. It takes metals and magnets. In our tests it missed 41 measured formation enthalpies by 0.05 eV per atom on average, and r²SCAN by 0.07. Twelve light insulators' cohesive energies were 0.1 to 0.4 eV per atom below the measurements in Goldzak et al. (2022). VASP gives the exchange and correlation energies. In a second check, our DFT code repeats them for the crystal and most elements, but no free atom. Our own scripts combine and extrapolate runs with several cutoffs, k-meshes, boxes and frozen cores.", "caveats": ["The error is judged from the changes with the k-mesh and from tests against a second program. It leaves out the RPA's own error.", "The RPA's orbitals, r²SCAN's and not PBEsol's, were chosen here partly because they matched measured energies and volumes slightly better, in tests that may have included this crystal."]}, "notes": ["VASP calculated the energy by the RPA, with exact exchange, on r²SCAN's orbitals, for the structure that r²SCAN relaxed, and moved no atom.", "The exact exchange has a correction for the frozen outer core of Si, from separate runs with and without those shells in the valence.", "The error is judged from the changes with the k-mesh and from tests against a second program. It leaves out the RPA's own error. The calculations went as far as 45 k-points for Th₃Si₂, with reduced cutoffs on the finest mesh."], "caution": "Some of these results are doubtful; see the notes after them.", "structure": {"cell": {"a": 7.856, "c": 4.167}, "sites": [["Th", "2a", 0, 0, 0], ["Th", "4h", 0.1807, 0.6807, 0.5], ["Si", "4g", 0.3877, 0.8877, 0]], "relaxed_in": "r²SCAN", "starting_structure": "a calculated one from the Materials Project"}, "values": {"formation_energy_by_the_RPA_in_eV_per_atom": -0.73, "cohesive_energy_by_the_RPA_in_eV_per_atom": null}, "notes_on_the_results": {"notes": ["Formation energy by the RPA: −0.73 ± 0.37 eV per atom, from fcc Th (space group Fm-3m) and Si (space group Fd-3m), whose energies were found beforehand. VASP has no atomic dataset made for an actinide's empty states, spin–orbit coupling is left out, and the error has a rough allowance for both. In our tests VASP's RPA missed the measured formation enthalpies of seven relaxed compounds of Th, U, Np and Pu by 0.20 eV per atom on average, mostly by binding them too weakly, and r²SCAN by 0.07. Solid Th and Si are as r²SCAN+rVV10 relaxed them.", "r²SCAN itself gives a formation energy of −0.683 eV per atom.", "There is no cohesive energy by the RPA, since this set-up has no energy for a free atom of Th. r²SCAN itself gives a cohesive energy of 6.11 eV per atom."], "on_the_method": {"caveats": ["VASP has no atomic dataset made for an actinide's empty states, spin–orbit coupling is left out, and the error has a rough allowance for both. In our tests VASP's RPA missed the measured formation enthalpies of seven relaxed compounds of Th, U, Np and Pu by 0.20 eV per atom on average, mostly by binding them too weakly, and r²SCAN by 0.07."], "uncertainty_of_the_calculation": {"formation energy": "0.37 eV per atom"}}}, "run_times": {"this_calculation": ["Choice of k-meshes: 1 s on 4 vCPUs (AMD EPYC).", "VASP, r²SCAN ground state (10 atoms, 1,296 k-points): 17 min on 16 vCPUs (Intel Xeon).", "VASP, RPA@r²SCAN total energy with its ground state (10 atoms, 6 k-points, 460 eV cutoff, all bands, 307 eV response cutoff): 1.7 h on 32 vCPUs (AMD EPYC).", "VASP, EXX@r²SCAN energy with its ground state, 2 runs (10 atoms, 6 k-points): 1.9 to 2.1 min each on 16 vCPUs (Intel Xeon).", "VASP, RPA@r²SCAN total energy at reduced cutoffs with its ground state (10 atoms, 6 k-points, 380 eV cutoff, bands to 160 eV, 109 eV response cutoff): 7.2 min on 16 vCPUs (AMD EPYC).", "VASP, RPA@r²SCAN total energy at reduced cutoffs with its ground state, 2 runs (10 atoms, 380 eV cutoff, bands to 160 eV, 109 eV response cutoff): 19 min (20 k-points) and 24 min (45 k-points) on 32 vCPUs (AMD EPYC).", "Together these used 85 vCPU-hours."]}}